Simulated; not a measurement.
{"formula": "Cs2BeBr4", "space_group": "Pnma", "property": "refractive index and optical absorption", "method": {"name": "r²SCAN+rVV10 by independent particles, moved to HSE06's gap, without excitons, local fields, phonons or spin–orbit coupling", "program": "dft", "known_error": "In our tests on 54 crystals with direct gaps over 1.2 eV, it missed the refractive index measured below the gap by 3% on average, while Abbe numbers were about a quarter too high, and absorption near the edge was often only half the measured."}, "notes": ["The onsets rest on HSE06's gap, which is too narrow in such halides, and leave out excitons, which lower a real edge and so take back part of that error. In our tests on five, that gap lay from 1.5 eV under the measured edge of absorption to 0.3 above it.", "The remaining notes are on the crystal's structure and ground state.", "The gap of a halide in r²SCAN+rVV10 is typically 25 to 35% too narrow, by our tests."], "caution": "Some of these results are doubtful; see the notes after them.", "values": {"refractive_index_at_long_wavelengths": 1.73, "electronic_permittivity": 3.0, "refractive_index_at_589_nm": 1.76, "refractive_index_at_589_nm_by_polarisation": {"along a": 1.76, "along b": 1.76, "along c": 1.75}, "birefringence_at_long_wavelengths": 0.007, "birefringence_at_589_nm": 0.007, "abbe_number": 41, "onset_of_direct_absorption_at_1_per_μm_eV": 6.16, "onset_above_band_gap_eV": 0.22, "onset_of_direct_absorption_at_10_per_μm_eV": 6.84, "direct_absorption_at_589_nm_per_μm": 0, "efficiency_of_an_ideal_solar_cell_0.5_μm_thick_by_direct_absorption_percent": 0.0}, "structure": {"cell": {"a": 10.041, "b": 7.443, "c": 12.92}, "sites": [["Cs", "4c", 0.0285, 0.25, 0.1691], ["Cs", "4c", 0.3502, 0.25, 0.895], ["Be", "4c", 0.2529, 0.25, 0.5815], ["Br", "4c", 0.1939, 0.25, 0.4183], ["Br", "4c", 0.4706, 0.25, 0.6048], ["Br", "8d", 0.1695, 0.0095, 0.6535]], "relaxed_in": "r²SCAN+rVV10", "starting_structure": "a guess, made by putting other elements into another crystal's structure, and relaxing or resizing it with learned potentials"}, "ground_state": {"method": "r²SCAN+rVV10", "program": "dft", "energy_above_hull_meV_per_atom": 0, "magnetic_order": "none"}, "notes_on_the_results": {"notes": ["Every transition is moved up by 0.59 eV, which makes the least direct gap 5.94 eV, as in HSE06. That is also its band gap.", "The transition across r²SCAN+rVV10's least direct gap, at Γ, is weak: its Kane energy 2|p|²/m is 0.85 eV, as a mean over polarisations (0.00 along a, 2.5 along b and 0.00 along c). That is summed over the 4 transitions within about 0.03 eV of the lowest. The first transition at that point whose mean Kane energy is 1 eV or more lies 0.18 eV higher.", "Some polarisation reaches 1 per μm at 6.09 eV, and at 6.20 eV all of them do, a spread of 0.11 eV. By axis, it is first reached at 6.20 eV along a, 6.09 eV along b and 6.15 eV along c.", "Up to 13 eV, the mean ε₂, smoothed by 0.1 eV, has peaks of 4.5 at 8.0 eV and 4.8 at 9.6 eV.", "Spin–orbit coupling, which is left out, narrows the band gap by 0.08 eV, and may move the onsets by as much."]}, "run_times": {"this_property": ["HSE06 single point with band energies (28 atoms, 8 k-points, bands at 5 k-points): 27 s on 32 vCPUs (Intel Xeon).", "r²SCAN+rVV10 single point with independent-particle optics (28 atoms, 24 k-points, 260 bands, k·p interpolation between the k-points): 76 s on 16 vCPUs (Intel Xeon).", "r²SCAN+rVV10 single point with independent-particle optics (28 atoms, 24 k-points, 1 k-point for the optics, 88 empty bands): 26 s on 16 vCPUs (Intel Xeon).", "Together these used 42 vCPU-minutes."]}}